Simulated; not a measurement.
{"formula": "Sr5FeTi4O15", "space_group": "C2/m", "property": "Bader charges", "method": {"name": "r²SCAN+U (U = 2.5 eV on Fe and 1.4 eV on Ti), with Bader's analysis of the density", "program": "our DFT code", "known_error": "In our tests on over 100 crystals, our DFT code's and VASP's mean charges of an element differed by 0.01 e in the median, and by about 0.3 e at most, in perchlorates, where our DFT code's match a calculation with all the electrons."}, "notes": ["Sites are numbered by element in the order of the structure's list, and are given only where an element's atoms differ by 0.05 e or more.", "A Bader charge is not an oxidation state: in a salt it's usually smaller, and in an alloy it also counts how the atoms share the space.", "Our own script averages the atoms' charges, and gives any maximum of the density on a bond between two like atoms of a non-metal or metalloid to those atoms.", "The remaining notes are on the crystal's structure and ground state.", "In our tests on oxides, the gap in r²SCAN with a U missed measured ones by 0.5 eV on average, and was about as often too wide as too narrow.", "r²SCAN+U can choose the wrong magnetic order, or give one to a crystal that really has none."], "structure": {"cell": {"a": 16.477, "b": 5.535, "c": 6.76, "beta": 105.37}, "sites": [["Sr", "2a", 0, 0, 0], ["Sr", "4i", 0.1983, 0, 0.7963], ["Sr", "4i", 0.4014, 0, 0.5997], ["Fe", "2c", 0, 0, 0.5], ["Ti", "4i", 0.2012, 0, 0.296], ["Ti", "4i", 0.4018, 0, 0.1021], ["O", "2b", 0, 0.5, 0], ["O", "4f", 0.25, 0.25, 0.5], ["O", "4i", 0.0949, 0, 0.4053], ["O", "4i", 0.297, 0, 0.1944], ["O", "8j", 0.0518, 0.2528, 0.703], ["O", "8j", 0.1486, 0.2497, 0.1041]], "relaxed_in": "r²SCAN+U (U = 2.5 eV on Fe and 1.4 eV on Ti)", "starting_structure": "a calculated one from the Alexandria database"}, "values": {"mean_charges_e": {"Sr": 1.63, "Fe": 1.99, "Ti": 2.37, "O": -1.31}, "charges_of_unlike_sites_e": {"O1": -1.32, "O2": -1.34, "O3": -1.23, "O4": -1.31, "O5": -1.3, "O6": -1.33}, "mean_basin_volumes_Å3": {"Sr": 15.5, "Fe": 6.7, "Ti": 6.6, "O": 12.4}}, "ground_state": {"method": "r²SCAN+U", "program": "our DFT code", "energy_above_hull_meV_per_atom": 17, "magnetic_order": "antiferromagnetic"}, "run_times": {"this_property": ["Our DFT code, r²SCAN+U single point with Bader charges (50 atoms, 72 k-points, spin-polarised): 2.7 min on 16 vCPUs (AMD EPYC)."]}}